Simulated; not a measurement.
{"film": "amorphous In–Ga oxide (In:Ga = 2:1)", "defect": "one H in an oxygen vacancy", "method": "Plane-wave PAW DFT in VASP 6.6.1, with the potentials In_d, Ga_d_GW, Zn, O and H, at 450 eV, in a periodic amorphous cell of about 72 metal atoms, made self-consistent at the one k-point (¼, ¼, ¼). Each run begins with a rough one in PBEsol, which in a charged cell gives a BRMIX warning, as it starts from neutral atoms. Every run is a single point at a structure that r²SCAN relaxed in our DFT code, in a cell that a learned potential had quenched. A defect's structure is a minimum from a search about one site. It needn't be the lowest there, nor its charge the stable one. The cell has one defect for about 100 O, and a uniform background cancels any charge. Its O are matched to the perfect film's by the least movement, which also names any vacant site, and a distance from the defect is from the nearest of that site and its H. r²SCAN and LAK are meta-GGAs, and HSE06 is a screened hybrid. A quadrupole coupling, as NMR sees it, is C_Q = eQV_zz/h, where V_zz is the largest principal value in size of the electric field gradient at the nucleus, with the atoms at rest and no spin. η is that tensor's asymmetry, from 0 to 1, and near 1 the sign of C_Q means little. Q is 2.85783 for ²H, −25.58 for ¹⁷O, 772 for ¹¹⁵In, 107 for ⁷¹Ga and 122 for ⁶⁷Zn, in mb (Pyykkö, Mol. Phys. 116, 1328, 2018), the last good to 8%. The cores are frozen, so their polarisation is left out. The atoms described are any H, any hydroxyl's O, the nearest metal to any H on metal and, where electrons are trapped, the nearby metal or pair of metals whose spheres gain most s electrons in r²SCAN. Beside an H, those must also match the metals that hold the electrons in our DFT code. If that leaves no O or no metal, the most changed one is added, which is that within 4 Å whose 1s level the defect moves most, up or down. In, Ga and Zn count as bonded to O within 2.65, 2.35 and 2.5 Å, and to H within 2.45, 2.2 and 2.25, and H to O within 1.3.", "film's_making": "The film is modelled by 8 cubic, periodic and stoichiometric cells of 180 atoms, with no surface and no hydrogen of their own. A learned potential cooled each from a melt, at 10 K/ps from 1,900 to 700 K, at no pressure. r²SCAN relaxed the cells to zero pressure, though a cube keeps a shear stress of about 1 GPa, and aged them: it put a vacancy (neutral, and +2) or a proton at each O, or a hydride beside each metal atom, relaxed, undid that and relaxed again, and kept any form that was over 0.04 eV lower with no O–O or metal–metal bond. A wider search can still find lower ones. A sputtered or ALD film isn't made so, and its structure may differ.", "known_errors": "Against PySCF's r²SCAN with all electrons in 11 small molecules, the gradients at In, Ga and Zn were on average 10 to 12% too small with the usual potentials, and 2 to 4% with semicore ones, which free the next s and p shells. With either they were about 4% too small at O, and 3% too large at H. In four cells of amorphous InGaZnO₄, semicore potentials raised In's by 10%, Ga's by 9% and Zn's by 4%. No value here is corrected for that. In five defects' cells with the usual potentials, a cutoff of 600 eV or four k-points moved an element's in r²SCAN by under 1% on average. No larger cell was tried, and no second code has repeated a film.", "lab_check": "Against seven measured couplings of Zn, Ga and O in crystalline oxides and hydroxides, r²SCAN's median miss was 20%, which misses our bar of 15%, LAK's 20% and HSE06's 18%. r²SCAN's were 20 to 26% too small at three Ga, 43% at the one Zn, and up to 17% too large at three O. With semicore potentials, which we tried afterwards, its median miss was 18%. We found none at In or H, or in a film.", "series": "Quadrupole couplings: single H atoms in oxygen vacancies in amorphous In–Ga oxide (In:Ga = 2:1)", "cell": {"name": "cell 3, site 124", "atoms_with_no_defect": "In48 Ga24 O108", "side_Å": 13.19, "film's_density_g/cm³": 6.44}, "charge": "−1", "hydrogen_is": "H on metal", "metals_about_the_vacant_site_in_the_perfect_film": "In2Ga", "atoms_within_4_Å_of_the_defect_or_described_below,_by_their_numbers_in_this_cell,_xyz_in_Å": "the vacant site: 0.30 0.08 -0.08; H 179: 0.00 0.00 0.00; Ga 49: 0.44 -0.67 1.54; In 29: -0.80 1.69 -0.35; In 24: 2.55 0.82 -0.32; O 162: 1.19 2.41 -0.34; O 100: 0.89 -2.38 0.70; O 111: 2.44 -0.11 1.48; O 164: 0.16 1.03 2.44; O 106: -1.36 -1.43 1.82; O 172: -0.70 -2.20 -1.73; O 88: -2.13 0.95 -1.86; O 136: -2.51 1.39 1.12; O 77: 3.10 -1.07 -1.24; In 11: -1.15 -3.03 0.23; In 3: -1.51 -0.76 -3.01; In 38: 0.81 1.54 -3.20; In 34: -3.22 -0.64 1.26; Ga 51: 2.60 -2.59 -0.27; O 167: 0.93 -1.40 3.30; O 147: 3.08 1.53 -2.29; O 115: -3.15 -2.31 -0.03; In 47: -1.66 1.59 3.19; O 119: -1.32 3.71 -0.04", "about_this_form": ["In r²SCAN this form's highest filled level lies over the conduction edge or within 0.3 eV of it, so in a larger cell the band may take its electrons.", "Its H is bonded as at charge +1, and metals nearby trap the two further electrons. Except in Ga-rich films with no In, such forms nearly always lie over their site's form at +1 in HSE06, even with the Fermi level at the conduction edge.", "The film doesn't go back once this defect is undone, so its changes include a lasting rearrangement."], "nuclei": [{"nucleus": "²H of atom 179", "is": "an H on metal", "neighbours_(and_how_many_O_each_metal_has)": "Ga at 1.74 Å (5 O), In at 1.90 Å (4 O); nearest O at 2.63 and 2.66 Å", "C_Q_MHz": {"r²SCAN": 0.057, "LAK": 0.059, "HSE06": 0.059}, "η": {"r²SCAN": 0.2, "LAK": 0.18, "HSE06": 0.19}}, {"nucleus": "¹⁷O of atom 111", "is": "the most changed O within 4 Å", "neighbours_(and_how_many_O_each_metal_has)": "In at 2.03 Å (5 O), Ga at 2.08 Å (5 O), In at 2.26 Å (6 O), In at 2.33 Å (6 O)", "from_the_defect_Å": 2.65, "in_the_perfect_film": "Ga at 2.03 Å (6 O), In at 2.06 Å (6 O), In at 2.14 Å (6 O), In at 2.65 Å (6 O)", "moved_from_there_Å": 0.13, "in_the_perfect_film_in_r²SCAN": {"C_Q_MHz": 4.2, "η": 0.25}, "C_Q_MHz": {"r²SCAN": 4.19, "LAK": 3.94, "HSE06": 4.37}, "η": {"r²SCAN": 0.04, "LAK": 0.03, "HSE06": 0.07}}, {"nucleus": "⁷¹Ga of atom 49", "is": "the nearest metal to an H on metal", "neighbours": "O at 1.95, 1.95, 1.97, 1.97 and 2.08 Å; H at 1.74 Å; nearest metal In at 2.78 Å", "from_the_defect_Å": 1.74, "in_the_perfect_film": "O at 1.90, 1.97, 2.00, 2.00, 2.03 and 2.03 Å; nearest metal In at 2.87 Å", "moved_from_there_Å": 0.17, "in_the_perfect_film_in_r²SCAN": {"C_Q_MHz": -10.5, "η": 0.5}, "C_Q_MHz": {"r²SCAN": 9.3, "LAK": 9.5, "HSE06": 9.5}, "η": {"r²SCAN": 0.71, "LAK": 0.67, "HSE06": 0.76}}, {"nucleus": "¹¹⁵In of atom 38", "is": "a metal with a share of the trapped electrons", "neighbours": "O at 2.15, 2.21, 2.34 and 2.45 Å; nearest metal Ga at 3.07 Å", "from_the_defect_Å": 3.48, "in_the_perfect_film": "O at 2.04, 2.07, 2.10, 2.21 and 2.24 Å; nearest metal Ga at 3.32 Å", "moved_from_there_Å": 0.72, "s_electrons_gained_in_r²SCAN": 0.22, "in_the_perfect_film_in_r²SCAN": {"C_Q_MHz": -163, "η": 0.49}, "C_Q_MHz": {"r²SCAN": 251, "LAK": 257, "HSE06": 264}, "η": {"r²SCAN": 0.54, "LAK": 0.64, "HSE06": 0.6}}], "other_atoms_within_4_Å": {"columns": "the atom (and its neighbours), its distance from the defect in Å, C_Q in MHz in the perfect film in r²SCAN, the same here in r²SCAN, LAK and HSE06, and η here in r²SCAN", "rows": ["In 29 (4 O and 1 H, was 5 O) 1.90 -356 281 277 289 0.20", "In 24 (5 O, was 6 O) 2.38 -188 345 341 360 0.66", "O 162 (In3, was In4) 2.51 -2.96 5.15 4.71 5.46 0.54", "O 100 (In2Ga2) 2.63 -2.11 1.87 1.83 1.87 0.85", "O 164 (In2Ga) 2.66 4.12 3.86 3.58 4.06 0.44", "O 106 (In3Ga) 2.69 2.22 2.25 2.15 2.32 0.58", "O 172 (In3) 2.88 4.65 4.89 4.46 5.19 0.24", "O 88 (In2Ga) 2.98 3.76 3.87 3.52 4.07 0.40", "O 136 (In4) 3.08 -1.96 1.95 1.88 2.02 0.85", "O 77 (In3Ga) 3.24 4.19 4.15 3.90 4.34 0.70", "In 11 (6 O) 3.25 -63 52 51 54 0.69", "In 3 (5 O, was 6 O) 3.45 181 -167 -162 -175 0.77", "In 34 (5 O) 3.51 341 295 291 310 0.72", "Ga 51 (5 O) 3.53 15.4 16.4 16.6 17.1 0.47", "O 167 (In3Ga) 3.71 -1.90 0.89 0.80 -0.96 0.90", "O 147 (In3Ga) 3.83 -3.36 -3.62 -3.48 -3.67 0.15", "O 115 (In2Ga) 3.91 4.52 4.42 4.01 4.70 0.33", "In 47 (5 O) 3.93 104 104 103 -110 0.98", "O 119 (In2Ga2, was In2Ga) 3.94 3.03 -1.84 -1.80 -1.88 0.60"]}, "run_times": ["r²SCAN ground state, with core levels and field gradients, in VASP, 2 runs (180 atoms): 433 to 1,109 s each on 16 vCPUs (AMD EPYC).", "LAK ground state, with core levels and field gradients, in VASP (180 atoms): 957 s on 16 vCPUs (Intel Xeon).", "HSE06 ground state, with core levels and field gradients, in VASP (180 atoms): 3,249 s on 16 vCPUs (Intel Xeon)."]}